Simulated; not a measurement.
{"formula": "InOF", "space_group": "Fddd", "property": "vacancy", "of": {"defect": "In vacancy", "charge": 0}, "method": {"name": "r²SCAN supercell, relaxed in a fixed cell", "program": "dft", "known_error": "In 25 pure metals the vacancy's energy was 0.3 eV from the measured one on average and up to 1.1 eV off, and five vacancies other than O's in compounds with a gap were 0.2 to 1.1 eV too low; no alloy or metallic compound was checked, and of magnetic compounds only two oxides, whose O vacancies were 0.3 and 0.9 eV too high."}, "notes": ["Only the neutral defect was calculated, though in a crystal with a gap a charged one may cost less.", "The remaining notes are on the crystal's structure and ground state.", "The gap of an oxide of Zn, Cd, In or tetravalent Sn in r²SCAN is often half the real one."], "values": {"formation_energy_with_its_atom_put_in_its_element_eV": null, "element_as": null, "change_of_net_moment_muB": null}, "structure": {"origin_choice": 2, "cell": {"a": 7.06, "b": 8.392, "c": 10.224}, "sites": [["In", "16f", 0.125, 0.4246, 0.125], ["O", "16g", 0.125, 0.125, 0.4884], ["F", "16c", 0, 0, 0]], "relaxed_in": "r²SCAN", "starting_structure": "a measured one from the Crystallography Open Database"}, "ground_state": {"method": "r²SCAN", "program": "dft", "energy_above_hull_meV_per_atom": 0, "magnetic_order": "none"}, "notes_on_the_results": {"notes": ["Its energy isn't settled. Of the 30 atoms over 5.0 Å away, it moves 1 by more than the 0.5 Å that is allowed. The largest such move is F's 0.54 Å, so the supercell may be too small for it, or the crystal unstable. In a supercell of 72 atoms that repeats every 10.2 Å, the calculation gave 9.02 eV for the vacancy, against tetragonal In (space group I4/mmm). The cell's net moment changed by 1.00 μB. A lone vacancy's energy in this crystal may be very different, so nothing here counts as a value. A learned potential (PET-OMat) finds the crystal itself ready to distort, which may be its own error, so DFT started from the undistorted crystal. There was no general search for other minima, and one may be lower. Seven further starting structures for DFT had a new bond between two of the vacancy's anions, or one anion moved into the empty site. One of the first kind gave the lowest form."]}, "run_times": {"this_property": ["The learned potential PET-OMat, relaxations of a supercell with a vacancy (71 atoms, 1 defect position): 43 s on 16 vCPUs (Intel Xeon).", "r²SCAN relaxation in a fixed cell, 17 runs (9 k-points): from 44 s (71 atoms, spin-polarised, 9 steps) to 2.6 min (71 atoms, spin-polarised, 12 steps) on 16 vCPUs (AMD EPYC), summing to 24 min.", "r²SCAN single point, 19 runs: from 27 s (72 atoms, 3×3×3 k-mesh) to 87 s (71 atoms, 3×3×3 k-mesh, spin-polarised) on 16 vCPUs (AMD EPYC), summing to 14 min.", "r²SCAN single point, 2 runs (12 atoms): 7 s (54 k-points) and 14 s (162 k-points) on 4 vCPUs (AMD EPYC).", "Together these used 10 vCPU-hours.", "Its runs, timed or not, include those on the perfect crystal, but not any shared ones behind its element's energy."]}}